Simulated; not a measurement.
{"material": "amorphous SiO₂/largely crystalline HfO₂ with an oxide layer of 75% Pb and 25% Th", "family": "dipole layers between amorphous silica and largely crystalline hafnia", "design": {"dopant": "Pb", "codopant": "Th", "share": 25}, "added_cations_1e14_per_cm2": {"Pb": 5.44, "Th": 1.81}, "method": "Learned potentials made this structure. NEP89 quenched the two films, and PET-MAD relaxed them, and then, with every mass set to 25 u, melted the middle of the stack at 5000 K, held it at 3200 K for 4.5 ps, cooled it to 1400 K in 9 ps and then to 100 K, and relaxed it. r²SCAN at 500 eV (PAW, Γ point, dipole correction) then relaxed it for up to 12 steps, towards 0.12 eV/Å. Atoms tagged 0 stayed where the potentials put them, and those tagged 2 moved as one body. The undoped stacks' and crystalline oxides' values were calculated beforehand in the DFT code, with the same PAW files. A threshold shift is the vacuum step of a blank, which is the same stack with a layer of HfO₂, less this stack's.", "check_against_measurements": "This method missed its check: for six elements, differences between mean shifts were 0.32 V off, where 0.25 was allowed and predicting no change gives 0.44. That supports a large change's direction, and not its size. The other quantities are unchecked. No measured shift was compared for Pb. No measured shift was compared for Th.", "limits": "There is no silicon channel, gate metal or fixed charge, and the layer was put at the interface by hand. The potentials have no explicit long-range electrostatics. PET-MAD's energies favour large dipoles more than r²SCAN's do, so it probably exaggerates differences between layers. The slab's free faces can set its gap. The melt's height is fixed by an assumed volume for each oxide, which the added thickness mostly repeats.", "note": "This is one small glass. Its step scatters from glass to glass by 0.6 to 1.2 V, depending on the layer, so only the mean of many is a prediction. A state's shares are as the DFT code divides it among the atoms, and another division would give other shares.", "zero_of_the_shifts": "The blank only adds HfO₂ to HfO₂, which should shift nothing, yet its vacuum step lies 0.26 ± 0.05 V from that of the stack with no layer, for an unknown cause. So the zero of these shifts is unsure by about that much, and those from the blank were mostly more negative than the measured ones.", "threshold_shift_of_all_cells_V": {"mean": -0.705, "standard_error": 0.078, "cells": 128, "mean_from_the_stack_with_no_layer": -0.44}, "r2SCAN": {"vacuum_step_hafnia_less_silica_eV": -1.764, "slab_gap_eV": 3.653, "highest_filled_state_shares": {"O": 0.75, "Si": 0.02, "Hf": 0.02, "Pb": 0.21, "Th": 0.0}, "lowest_empty_state_shares": {"O": 0.42, "Si": 0.0, "Hf": 0.3, "Pb": 0.27, "Th": 0.01}, "threshold_shift_V": -0.058, "largest_force_left_eV_per_angstrom": 0.446, "dopants": {"Pb": {"effective_coordination_number": 3.78, "oxygen_bond_angstrom": 2.407, "share_of_its_oxygens_on_Si": 0.7, "share_of_its_oxygens_on_Hf": 0.4}, "Th": {"effective_coordination_number": 5.64, "oxygen_bond_angstrom": 2.316, "share_of_its_oxygens_on_Si": 0.42, "share_of_its_oxygens_on_Hf": 0.58}}, "Si_O_Si_bridges": 40, "oxygens_on_one_Si": 16, "O_O_bonds": 0}, "structure_from_the_learned_potentials": {"cell_angstrom": [10.5, 10.5, 29.0], "elements": "O O Si O O O O O O Si Si Si Si O O Si O Si O O O Si Si O O Si O O Si O O O O Si O Si Si O O Si O O O O O O O O Si O O O Si O O O O Si Si Si Si O Si Si O O O O O Si O O Hf O O Hf O Hf Hf O O O Hf Hf O O Hf O Hf O Hf O O O Hf O Hf O O O O O Hf O O O O O O O O O O O O O O O O Hf O O Hf Hf O O O Hf O O Hf Hf O O O Hf O O Hf Hf O Hf Hf Hf Pb O Pb Pb Pb O O Pb O O Th O Th O O O Pb O", "tags": "110010010100100011101110111010101001111001101001011001010110000100111010212121212121211122222212111112212222111211112111111211222211222212212122111111111111111111", "positions_angstrom": [[5.868, 1.96, 17.369], [4.28, 8.519, 9.625], [0.344, 5.976, 5.943], [9.718, 9.804, 5.131], [2.957, 2.023, 8.348], [4.152, 6.838, 7.63], [7.251, 0.693, 5.016], [10.241, 2.836, 12.471], [0.529, 8.757, 7.25], [9.35, 8.553, 10.954], [0.458, 9.596, 8.622], [3.5, 6.407, 6.203], [5.801, 7.568, 14.561], [6.832, 5.11, 6.493], [0.654, 3.058, 7.674], [5.507, 4.121, 6.361], [6.804, 0.018, 9.475], [2.852, 8.317, 10.414], [7.914, 5.575, 8.904], [6.113, 8.684, 7.635], [3.405, 4.195, 9.649], [4.174, 2.942, 8.935], [7.76, 5.973, 10.471], [4.323, 5.068, 5.746], [2.985, 8.893, 11.893], [2.912, 5.152, 10.833], [2.316, 2.119, 12.512], [5.189, 3.599, 7.869], [1.357, 1.997, 8.639], [5.562, 2.706, 5.489], [7.165, 7.136, 15.335], [8.28, 10.356, 7.219], [0.055, 7.616, 11.514], [6.818, 10.139, 7.902], [4.544, 0.043, 5.099], [5.529, 5.386, 12.319], [1.243, 3.42, 16.538], [9.044, 9.726, 12.028], [1.728, 9.101, 9.539], [5.759, 1.071, 5.653], [3.595, 9.379, 7.25], [5.385, 6.597, 13.366], [5.02, 2.03, 9.956], [9.48, 6.137, 6.872], [2.585, 3.386, 15.701], [8.721, 3.647, 7.223], [3.735, 7.748, 5.241], [2.63, 6.672, 10.439], [0.486, 8.895, 5.616], [1.052, 2.264, 10.198], [8.072, 7.548, 10.706], [1.92, 6.02, 6.42], [4.563, 8.34, 8.054], [1.517, 4.506, 11.475], [1.916, 9.595, 5.171], [6.188, 5.768, 10.9], [0.292, 7.362, 5.046], [5.667, 0.054, 13.347], [6.19, 1.067, 10.549], [8.717, 0.44, 5.748], [3.476, 9.358, 5.621], [0.119, 4.393, 5.464], [10.071, 3.192, 6.458], [1.14, 2.868, 11.688], [9.642, 1.796, 5.746], [0.574, 0.648, 8.246], [3.969, 4.974, 12.059], [5.49, 0.21, 11.754], [7.336, 2.014, 11.171], [8.234, 5.179, 7.36], [9.661, 9.238, 9.505], [5.866, 0.78, 7.249], [6.641, 5.97, 22.458], [6.246, 6.311, 20.356], [4.893, 7.084, 22.167], [5.115, 8.131, 20.176], [6.64, 4.597, 23.93], [1.475, 4.88, 19.694], [1.394, 3.307, 23.558], [3.366, 3.516, 19.421], [3.143, 4.598, 23.928], [8.059, 5.573, 17.699], [8.393, 8.557, 23.554], [6.935, 3.609, 17.367], [1.395, 9.812, 21.971], [8.661, 2.811, 18.195], [8.871, 2.682, 20.148], [0.831, 1.955, 17.317], [3.141, 5.97, 22.455], [3.142, 9.847, 23.93], [10.142, 0.724, 22.454], [10.142, 4.6, 23.93], [3.143, 2.157, 23.984], [6.643, 7.406, 23.983], [1.642, 1.496, 19.211], [1.394, 4.561, 21.974], [9.462, 6.868, 18.59], [0.423, 3.103, 19.853], [4.751, 7.165, 18.446], [9.042, 0.108, 17.757], [6.288, 4.171, 13.047], [8.391, 4.562, 21.975], [8.393, 3.306, 23.557], [1.252, 6.976, 18.903], [10.143, 2.158, 23.982], [3.142, 7.406, 23.98], [4.893, 1.835, 22.167], [10.143, 7.409, 23.982], [7.816, 2.905, 15.607], [10.064, 0.324, 15.346], [9.721, 8.485, 19.9], [8.391, 9.811, 21.97], [10.166, 7.858, 16.945], [9.905, 0.896, 20.311], [7.027, 0.838, 13.807], [3.069, 0.874, 20.454], [8.392, 7.086, 22.166], [7.733, 8.053, 18.383], [3.185, 5.875, 20.39], [6.507, 6.86, 17.267], [10.1, 5.671, 20.228], [6.354, 3.581, 19.478], [9.356, 1.91, 16.442], [6.642, 0.721, 22.457], [5.474, 5.023, 17.435], [1.164, 10.026, 18.747], [10.142, 9.85, 23.923], [1.394, 8.557, 23.554], [4.892, 9.808, 21.973], [1.394, 1.838, 22.167], [8.256, 9.907, 19.466], [1.334, 8.583, 20.123], [4.893, 4.559, 21.972], [6.643, 2.156, 23.983], [6.643, 9.848, 23.929], [4.893, 8.554, 23.556], [2.153, 9.196, 16.162], [8.392, 1.837, 22.166], [3.142, 0.721, 22.458], [0.33, 9.668, 16.888], [1.392, 7.086, 22.165], [4.867, 5.002, 19.498], [10.142, 5.972, 22.458], [4.893, 3.306, 23.556], [3.884, 2.956, 14.018], [6.107, 9.686, 19.472], [10.371, 5.864, 12.721], [2.698, 6.939, 16.851], [4.168, 10.263, 16.476], [5.976, 9.024, 13.843], [7.319, 1.189, 20.169], [8.563, 9.392, 14.116], [3.255, 8.628, 20.179], [4.261, 0.5, 14.09], [5.022, 1.559, 19.359], [3.237, 1.158, 17.966], [8.067, 2.867, 12.996], [1.292, 4.599, 17.675], [4.827, 7.613, 15.85], [10.389, 3.459, 15.643], [2.019, 10.293, 13.191], [8.638, 5.052, 11.514]]}, "structure_after_r2SCAN": {"cell_angstrom": [10.5, 10.5, 29.0], "elements": "O O Si O O O O O O Si Si Si Si O O Si O Si O O O Si Si O O Si O O Si O O O O Si O Si Si O O Si O O O O O O O O Si O O O Si O O O O Si Si Si Si O Si Si O O O O O Si O O Hf O O Hf O Hf Hf O O O Hf Hf O O Hf O Hf O Hf O O O Hf O Hf O O O O O Hf O O O O O O O O O O O O O O O O Hf O O Hf Hf O O O Hf O O Hf Hf O O O Hf O O Hf Hf O Hf Hf Hf Pb O Pb Pb Pb O O Pb O O Th O Th O O O Pb O", "tags": "110010010100100011101110111010101001111001101001011001010110000100111010212121212121211122222212111112212222111211112111111211222211222212212122111111111111111111", "positions_angstrom": [[6.376, 2.192, 16.934], [4.271, 8.52, 9.623], [0.344, 5.976, 5.943], [9.718, 9.804, 5.131], [2.942, 2.064, 8.283], [4.152, 6.838, 7.63], [7.251, 0.693, 5.016], [10.247, 2.863, 12.401], [0.529, 8.757, 7.25], [9.086, 8.735, 10.906], [0.458, 9.596, 8.622], [3.5, 6.407, 6.203], [6.149, 7.727, 14.212], [6.832, 5.11, 6.493], [0.654, 3.058, 7.674], [5.507, 4.121, 6.361], [6.811, 0.043, 9.454], [2.842, 8.334, 10.406], [7.95, 5.554, 8.907], [6.113, 8.684, 7.635], [3.393, 4.246, 9.623], [4.134, 2.978, 8.906], [7.694, 6.018, 10.432], [4.323, 5.068, 5.746], [2.995, 8.759, 11.927], [2.813, 5.23, 10.744], [2.414, 2.486, 12.593], [5.189, 3.599, 7.869], [1.36, 1.996, 8.64], [5.562, 2.706, 5.489], [7.569, 7.267, 14.866], [8.28, 10.356, 7.219], [-0.317, 8.05, 11.925], [6.818, 10.139, 7.902], [4.544, 0.043, 5.099], [5.425, 5.433, 12.208], [1.305, 4.402, 16.191], [8.54, 10.009, 11.73], [1.715, 9.17, 9.583], [5.759, 1.071, 5.653], [3.595, 9.379, 7.25], [5.554, 6.749, 13.123], [4.954, 2.039, 9.9], [9.48, 6.137, 6.872], [2.679, 4.823, 15.467], [8.721, 3.647, 7.223], [3.735, 7.748, 5.241], [2.477, 6.724, 10.294], [0.486, 8.895, 5.616], [1.162, 2.226, 10.231], [7.938, 7.605, 10.575], [1.92, 6.02, 6.42], [4.563, 8.34, 8.054], [1.398, 4.608, 11.318], [1.916, 9.595, 5.171], [6.13, 5.67, 10.778], [0.292, 7.362, 5.046], [5.872, 0.214, 13.214], [6.204, 1.17, 10.442], [8.717, 0.44, 5.748], [3.476, 9.358, 5.621], [0.119, 4.393, 5.464], [10.071, 3.192, 6.458], [1.171, 2.977, 11.674], [9.642, 1.796, 5.746], [0.574, 0.648, 8.246], [3.823, 5.188, 12.027], [5.513, 0.368, 11.674], [7.322, 2.196, 10.951], [8.234, 5.179, 7.36], [9.649, 9.199, 9.46], [5.866, 0.78, 7.249], [7.139, 6.446, 22.028], [6.713, 6.636, 19.925], [5.39, 7.56, 21.737], [5.55, 8.475, 19.73], [7.138, 5.073, 23.5], [1.898, 5.452, 19.362], [1.892, 3.782, 23.128], [3.452, 4.1, 18.804], [3.641, 5.074, 23.499], [8.514, 5.868, 17.308], [8.89, 9.033, 23.124], [7.342, 3.897, 16.957], [1.893, 10.288, 21.541], [9.081, 3.15, 17.778], [9.391, 3.051, 19.715], [1.276, 2.859, 16.857], [3.639, 6.446, 22.025], [3.64, 10.323, 23.5], [10.64, 1.2, 22.024], [10.64, 5.076, 23.5], [3.64, 2.632, 23.554], [7.14, 7.882, 23.553], [2.264, 2.218, 18.643], [1.892, 5.037, 21.544], [10.018, 7.175, 18.077], [0.822, 3.641, 19.46], [5.255, 7.429, 18.062], [9.505, 0.521, 17.324], [5.985, 4.152, 13.018], [8.888, 5.038, 21.545], [8.89, 3.782, 23.127], [1.82, 7.541, 18.56], [10.64, 2.634, 23.552], [3.639, 7.882, 23.55], [5.39, 2.311, 21.737], [10.64, 7.885, 23.552], [8.22, 3.18, 15.21], [10.661, 0.781, 15.004], [10.271, 8.959, 19.33], [8.888, 10.287, 21.54], [10.658, 8.18, 16.426], [10.375, 1.316, 19.888], [7.154, 1.079, 13.685], [3.544, 1.458, 19.988], [8.89, 7.562, 21.736], [8.26, 8.385, 17.889], [3.706, 6.377, 19.987], [7.001, 7.153, 16.87], [10.561, 6.248, 19.888], [6.615, 3.84, 19.028], [9.867, 2.356, 16.007], [7.14, 1.197, 22.027], [5.917, 5.322, 16.999], [1.709, 10.652, 18.193], [10.639, 10.326, 23.493], [1.891, 9.033, 23.124], [5.39, 10.284, 21.543], [1.892, 2.314, 21.737], [8.745, 10.262, 19.017], [1.836, 9.243, 19.615], [5.391, 5.035, 21.542], [7.141, 2.632, 23.553], [7.141, 10.324, 23.499], [5.391, 9.03, 23.126], [2.522, 9.591, 15.614], [8.89, 2.313, 21.736], [3.64, 1.197, 22.028], [0.735, 10.028, 16.493], [1.89, 7.562, 21.735], [5.294, 5.393, 19.058], [10.639, 6.448, 22.028], [5.391, 3.781, 23.126], [3.875, 3.292, 14.215], [6.612, 9.977, 19.021], [10.39, 6.038, 12.764], [3.045, 7.201, 16.365], [4.524, 10.408, 16.235], [6.343, 9.178, 13.526], [7.757, 1.527, 19.8], [8.834, 9.687, 13.839], [3.787, 9.226, 19.59], [4.509, 0.558, 14.048], [5.578, 1.716, 18.88], [3.742, 1.766, 17.384], [8.047, 3.07, 12.784], [1.001, 5.492, 17.387], [5.276, 7.878, 15.552], [10.583, 4.135, 15.176], [2.301, 10.462, 13.113], [8.578, 5.22, 11.573]]}, "run_times": ["melt and quench of 2 cells with the learned potential PET-MAD, 64 runs (162 atoms): 2,107 to 6,017 s each on 4 vCPUs (AMD EPYC, Intel Xeon).", "r²SCAN relaxation, 128 runs (162 atoms): 150 to 1,161 s each on 16 vCPUs (AMD EPYC, Intel Xeon).", "HSE06 single point, 4 runs (162 atoms): 513 to 1,019 s each on 16 vCPUs (AMD EPYC, Intel Xeon)."]}